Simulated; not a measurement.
{"subject": "A step of wet etching: the Si–Si bond of SiH(OSiH₃)(SiH₃)–SiH₃, attacked in water by HO₂⁻, as an oxidant, with 3 further water molecules", "context": "The cluster is a free molecule that stands for one site of silicon's native oxide, with no lattice to hold it. The etchant is met in the SC-1 clean. Clusters and etchants are crossed systematically, so this needn't be a workable etch, and one step's rate isn't a film's etch rate.", "cluster_smiles": "[SiH3]O[SiH:1]([SiH3])[SiH3:2]", "etchant_smiles": "[O-:3][OH:4]", "numbered_atoms": "1 is the centre, 2 leaves it, and 3 or an atom like it attacks, and parts from 4. Protons on N, O, S and halogens are free to move, so the names are of the starting forms.", "total_charge": -1, "method": {"search": "A learned potential (OrbMol-v2), with a correction for the solvent that we fitted to DFT, searched at random for the complexes, intermediates and saddles, with protons passing directly or by way of the other molecules. It kept only paths on which the named etchant breaks the named bond, though a water may bind the centre too, and which leave the cluster's other bonds whole. So an attack by another of the molecules, on another bond or on a capping group may be faster. Most of that search ran on a quicker network that we taught to copy the potential, which then refined the lowest. All structures are closed shells, so no path by way of radicals, or of the solid's own electrons and holes, was searched.", "structures_and_vibrations": "B3LYP-D4 in PySCF, in a C-PCM continuum of water with SMD's radii (but at least 2 Å for metals), then converged the lowest candidates, followed each saddle downhill to both its ends by relaxations in short steps, and gave the vibrations, by differences of its forces. Its basis is def2-SVP on H to F, and def2-TZVP on heavier atoms without the main groups' f functions, with diffuse functions on N, chalcogens and halogens. Every structure, vibration and energy here is from DFT or beyond. ", "energies": "Final energies are single points by PySCF, in the def2-TZVPD basis with density fitting, in SMD's continuum of water at 25 °C, with SMD18's radii for Br and I and at least 2 Å for each metal. Elements past Kr have def2's scalar-relativistic core potentials, and there is no other relativity, no spin–orbit coupling and no counterpoise correction. The second continuum is C-PCM, with 1.2 times the van der Waals radii (1.32 Å for H, and at least 2.4 Å for metals) and no surface tensions. The values in a vacuum are on the same structures. There most ions with two or more negative charges don't bind their last electrons, which only the basis holds in. CCSD(T) is a composite estimate of its basis limit in a vacuum, with ωB97M-V's solvation energy added: Hartree–Fock in quadruple zeta, MP2's correlation extrapolated from triple and quadruple zeta (both by PySCF), and Psi4's DLPNO-CCSD(T) less its local MP2 in triple zeta, with its normal cut-offs, but for a tight one on pairs and looser ones on triples. The bases are jun-cc-pV(n+d)Z for H, B to F and Al to Cl, cc-pwCVnZ for the d block, and aug-cc-pwCVnZ less its highest diffuse shell for the heavier p block, with core potentials from Cu on. The d block's outer cores and the heavier p block's d shells are correlated, and other cores are frozen. On 14 small reactions of ours, the local approximation was 0.014 eV (0.6% of their mean size) from canonical CCSD(T) on average, and at most 0.04 eV (3%), and bound every complex a little too weakly.", "charges_and_bond_orders": "Charges, Wiberg's bond orders (both in intrinsic atomic orbitals) and frontier levels are ωB97M-V's in SMD. Atoms are numbered by their lines in that point's own structure, and angles are in degrees.", "free_energies": "A free energy adds to each method's energy the zero-point and thermal terms of a rigid rotor and harmonic oscillator, with Grimme's free-rotor entropy for soft modes, at 1 mol/L. Each state is the lowest arrangement that was found for it, with no symmetry number or entropy of conformers, so values are for one bond. Changes of conformer and of hydrogen bonds, the moves of protons away from an intermediate's centre or within the reactants' and products' complexes, and a metal's uptake of water are all taken to be fast.", "barriers_and_rates": "The barrier is the largest rise in free energy along the path, from the separate reactants, their complex, or any intermediate that is reached before that rise's top. B3LYP-D4, with estimated thermal terms, judges which minima off the path are so reached. But where such a minimum seemed deep enough to raise the barrier, and its way in lay within about 30 kJ/mol of that top, ωB97M-V at 25 °C settles it for all methods. Every method's barrier is along the path that is lowest by ωB97M-V, which needn't be its own lowest. Rates are Eyring's, with no tunnelling or recrossing. The continuum is that of pure water at 25 °C at every temperature, which is a rough stand-in for a hot or concentrated bath, and its own entropy is counted in the energy. Bringing molecules together costs a gas's entropy here, so a barrier from the separate reactants probably grows too fast with temperature, by roughly 15 kJ/mol in 100 K, and these rates give no reliable activation energy."}, "known_errors": "These calculations missed their check against measurements, in every method. On 31 measured rates of molecules in water, ωB97M-V's barriers are 13 kJ/mol (17%) off on average, which is over a hundredfold in rate. It orders 49 of 53 clearly different pairs of molecules' rates rightly, but its differences are about as far off as the measured ones are large. Against 19 etch rates of Si, Ge and their compounds, each taken as one site's barrier, it's 27 kJ/mol (30%) off, and orders only 16 of 21 clear pairs rightly, so it doesn't predict selectivities. Its 22 activation energies are 30 kJ/mol (51%) too low on average. No molecule tested an oxidation, fluoride's attack on Si, or any bond of Si or Ge but Si–O, and nothing tested HfO₂, ZrO₂, a low-k film or any III–V compound but AlN. For Si–Si and Si–H bonds, ωB97M-V's barriers are 4 kJ/mol (5%) off on average against five etch rates of silicon, in baths with no oxidant. In our oxidations by peroxides, ωB97M-V is on average 14 kJ/mol (about 12% of the barrier) above CCSD(T) at 100 highest saddles whose O–O is over 1.7 Å, by up to 49, but on average level with it at 292 shorter ones. So a barrier with a long O–O is probably too high, and its choice between two mechanisms with unlike O–O lengths is unreliable. The products' complex is the lowest oxidised form that was found, which may lie further steps beyond the last saddle. In our own tests, three new searches in place of the one, with an earlier and less thorough way of following them up, moved 102 barriers by 4 kJ/mol (6%) on average, 13 of them by over 10, and by at most 26. Converging and vibrating the structures again in a triple-zeta basis on every atom moved 21 smaller cases' barriers by 1.2 kJ/mol (1.4%) on average, and by at most 4. The forces leave out the grid's response. Adding it, on a finer grid, moved 34 structures' free energies by 0.3 kJ/mol on average (0.4% of a typical barrier), and by at most 3.", "separate_reactants": {"about": "The zero of every level is the cluster alone at 1 mol/L, and the etchant together with its waters at 1 mol/L, each in the continuum. The etchant's waters are arranged as in a further search, for forms with fewer hydrogen bonds, whose softer vibrations lower the free energy. ", "cluster": {"centre": "Si3", "centre's_charge": 0.69, "centre's_neighbours": [{"atoms": "Si3–Si5", "group": "SiH₃, which leaves", "length_ang": 2.353, "bond_order": 0.96, "charge": 0.36}, {"atoms": "Si3–O2", "group": "O(Si)", "length_ang": 1.66, "bond_order": 0.72, "charge": -1.01, "hydrogen_bonds_accepted": 0, "angle_from_the_leaving_atom": 110}, {"atoms": "Si3–Si4", "group": "SiH₃", "length_ang": 2.354, "bond_order": 0.96, "charge": 0.35, "angle_from_the_leaving_atom": 111}, {"atoms": "Si3–H9", "group": "H", "length_ang": 1.487, "bond_order": 0.92, "charge": -0.14, "angle_from_the_leaving_atom": 110}], "highest_filled_eV": -9.36, "lowest_empty_eV": 0.817}, "etchant_with_its_waters": {"molecules": "HO₂⁻ + 3 H₂O", "highest_filled_eV": -8.871, "imaginary_modes_counted_as_real_per_cm": ["54i"]}}, "mechanism": "oxidation in several steps", "lowest_path_found": [{"point": "the reactants' complex", "molecules": "Si₄H₁₀O + HO₂⁻ + 3 H₂O", "free_energy_at_25_C_kJ_per_mol": {"ωB97M-V": 36.5, "PBE0-D3(BJ)": 36.4, "r²SCAN-D4": 34.5, "LC-ωPBE-D3(BJ)": 37.2, "ωB97M-V in C-PCM": 42.4}, "energy_without_thermal_terms_by_ωB97M-V_kJ_per_mol": -27.0, "centre": "Si3", "centre's_charge": 0.66, "centre's_neighbours": [{"atoms": "Si3–Si5", "group": "SiH₃, which leaves", "length_ang": 2.351, "bond_order": 0.97, "charge": 0.36}, {"atoms": "Si3–O2", "group": "O(Si)", "length_ang": 1.673, "bond_order": 0.7, "charge": -0.99, "hydrogen_bonds_accepted": 1, "angle_from_the_leaving_atom": 110}, {"atoms": "Si3–Si4", "group": "SiH₃", "length_ang": 2.354, "bond_order": 0.96, "charge": 0.36, "angle_from_the_leaving_atom": 111}, {"atoms": "Si3–H14", "group": "H", "length_ang": 1.486, "bond_order": 0.92, "charge": -0.13, "angle_from_the_leaving_atom": 110}]}, {"point": "saddle 1", "what": "Between the two ends of its descents, Si3–O7 forms.", "unstable_mode_per_cm": "36i", "that_mode_mostly_changes": ["Si3–O7"], "free_energy_at_25_C_kJ_per_mol": {"ωB97M-V": 40.9, "PBE0-D3(BJ)": 46.9, "r²SCAN-D4": 38.9, "LC-ωPBE-D3(BJ)": 49.6, "ωB97M-V in C-PCM": 36.0}, "energy_without_thermal_terms_by_ωB97M-V_kJ_per_mol": -36.4, "centre": "Si3", "centre's_charge": 0.67, "centre's_neighbours": [{"atoms": "Si3–Si5", "group": "SiH₃, which leaves", "length_ang": 2.341, "bond_order": 0.96, "charge": 0.37}, {"atoms": "Si3–O2", "group": "O(Si)", "length_ang": 1.684, "bond_order": 0.69, "charge": -0.99, "hydrogen_bonds_accepted": 1, "angle_from_the_leaving_atom": 115}, {"atoms": "Si3–Si4", "group": "SiH₃", "length_ang": 2.338, "bond_order": 0.97, "charge": 0.38, "angle_from_the_leaving_atom": 114}, {"atoms": "Si3–O7", "group": "O(O)", "length_ang": 2.584, "bond_order": 0.1, "charge": -0.55, "hydrogen_bonds_accepted": 2, "angle_from_the_leaving_atom": 76}, {"atoms": "Si3–H14", "group": "H", "length_ang": 1.509, "bond_order": 0.86, "charge": -0.2, "angle_from_the_leaving_atom": 105}]}, {"point": "intermediate 1", "what": "an adduct", "molecules": "Si₄H₁₁O₃⁻ + 3 H₂O", "free_energy_at_25_C_kJ_per_mol": {"ωB97M-V": 6.5, "PBE0-D3(BJ)": 15.6, "r²SCAN-D4": 10.5, "LC-ωPBE-D3(BJ)": 14.6, "ωB97M-V in C-PCM": 1.8}, "energy_without_thermal_terms_by_ωB97M-V_kJ_per_mol": -73.3, "centre": "Si3", "centre's_charge": 0.71, "centre's_neighbours": [{"atoms": "Si3–Si5", "group": "SiH₃, which leaves", "length_ang": 2.365, "bond_order": 0.94, "charge": 0.31}, {"atoms": "Si3–O2", "group": "O(Si)", "length_ang": 1.836, "bond_order": 0.46, "charge": -1.03, "hydrogen_bonds_accepted": 1, "angle_from_the_leaving_atom": 93}, {"atoms": "Si3–Si4", "group": "SiH₃", "length_ang": 2.357, "bond_order": 0.94, "charge": 0.32, "angle_from_the_leaving_atom": 118}, {"atoms": "Si3–O6", "group": "O(O)", "length_ang": 1.9, "bond_order": 0.43, "charge": -0.54, "hydrogen_bonds_accepted": 1, "angle_from_the_leaving_atom": 92}, {"atoms": "Si3–H14", "group": "H", "length_ang": 1.49, "bond_order": 0.88, "charge": -0.17, "angle_from_the_leaving_atom": 123}]}, {"point": "saddle 2", "what": "Between the two ends of its descents, Si5–O6 forms, Si3–Si5 breaks, O6–O7 breaks and H27 moves from O10 to O7.", "unstable_mode_per_cm": "301i", "that_mode_mostly_changes": ["O6–O7", "Si5–O6"], "free_energy_at_25_C_kJ_per_mol": {"ωB97M-V": 28.0, "PBE0-D3(BJ)": 22.4, "r²SCAN-D4": -1.3, "LC-ωPBE-D3(BJ)": 51.3, "ωB97M-V in C-PCM": 22.1}, "energy_without_thermal_terms_by_ωB97M-V_kJ_per_mol": -50.3, "centre": "Si3", "centre's_charge": 0.88, "centre's_neighbours": [{"atoms": "Si3–Si5", "group": "SiH₃, which leaves", "length_ang": 2.482, "bond_order": 0.69, "charge": 0.27}, {"atoms": "Si3–O2", "group": "O(Si)", "length_ang": 1.779, "bond_order": 0.49, "charge": -1.01, "hydrogen_bonds_accepted": 2, "angle_from_the_leaving_atom": 165}, {"atoms": "Si3–Si4", "group": "SiH₃", "length_ang": 2.361, "bond_order": 0.91, "charge": 0.28, "angle_from_the_leaving_atom": 93}, {"atoms": "Si3–O6", "group": "O(O)", "length_ang": 1.726, "bond_order": 0.64, "charge": -0.57, "hydrogen_bonds_accepted": 0, "angle_from_the_leaving_atom": 73}, {"atoms": "Si3–H14", "group": "H", "length_ang": 1.502, "bond_order": 0.83, "charge": -0.21, "angle_from_the_leaving_atom": 92}], "other_changing_bonds": [{"atoms": "Si5–O6", "length_ang": 2.562, "bond_order": 0.13}, {"atoms": "O6–O7", "length_ang": 1.583, "bond_order": 0.84}]}, {"point": "the products' complex", "molecules": "Si₃H₇O₂⁻ + SiH₄O + 3 H₂O", "free_energy_at_25_C_kJ_per_mol": {"ωB97M-V": -520.6, "PBE0-D3(BJ)": -496.7, "r²SCAN-D4": -514.0, "LC-ωPBE-D3(BJ)": -506.5, "ωB97M-V in C-PCM": -526.4}, "energy_without_thermal_terms_by_ωB97M-V_kJ_per_mol": -593.2, "centre": "Si3", "centre's_charge": 1.23, "centre's_neighbours": [{"atoms": "Si3–Si5", "group": "SiH₃(O), which leaves", "length_ang": 4.433, "bond_order": 0, "charge": 1.01}, {"atoms": "Si3–O2", "group": "O(Si)", "length_ang": 1.666, "bond_order": 0.68, "charge": -1.02, "hydrogen_bonds_accepted": 0}, {"atoms": "Si3–Si4", "group": "SiH₃", "length_ang": 2.359, "bond_order": 0.91, "charge": 0.28}, {"atoms": "Si3–O6", "group": "O", "length_ang": 1.605, "bond_order": 0.91, "charge": -1.02, "hydrogen_bonds_accepted": 3}, {"atoms": "Si3–H14", "group": "H", "length_ang": 1.492, "bond_order": 0.85, "charge": -0.22}], "imaginary_modes_counted_as_real_per_cm": ["8i"]}], "barrier": {"at_25_C_kJ_per_mol": {"ωB97M-V": 40.9, "PBE0-D3(BJ)": 46.9, "r²SCAN-D4": 38.9, "LC-ωPBE-D3(BJ)": 51.3, "ωB97M-V in C-PCM": 42.4}, "range_over_the_methods_kJ_per_mol": 12.4, "that_range_as_percent_of_ωB97M-V's_barrier": 30, "by_ωB97M-V_it_runs": "from the separate reactants to saddle 1", "its_parts_by_ωB97M-V_kJ_per_mol": {"energy_in_a_vacuum": -93.3, "the_continuum": 56.9, "zero_point_energy": 14.8, "thermal_enthalpy": -5.6, "minus_T_times_entropy": 68.2}, "the_same_rise_by_the_structures'_B3LYP-D4_kJ_per_mol": 49.0}, "rates": [{"celsius": 25, "barrier_by_ωB97M-V_kJ_per_mol": 40.9, "log10_of_the_rate_per_second_with_1_mol_per_L_of_etchant": {"ωB97M-V": 5.6, "PBE0-D3(BJ)": 4.6, "r²SCAN-D4": 6.0, "LC-ωPBE-D3(BJ)": 3.8, "ωB97M-V in C-PCM": 5.4}, "log10_of_the_dilute_rate_constant_from_the_separate_reactants_by_ωB97M-V_L_per_mol_s": 5.6}, {"celsius": 80, "barrier_by_ωB97M-V_kJ_per_mol": 52.8, "log10_of_the_rate_per_second_with_1_mol_per_L_of_etchant": {"ωB97M-V": 5.1, "PBE0-D3(BJ)": 4.2, "r²SCAN-D4": 5.4, "LC-ωPBE-D3(BJ)": 3.5, "ωB97M-V in C-PCM": 5.1}}], "net_reaction": {"about": "That bond's reaction with the neutral reagent, between separate molecules in the continuum with no explicit water, each at 1 mol/L but for water, which is pure. The path's own products may differ from these, as by taking up water. Against eight measured equilibria, ωB97M-V's net reactions are 28 kJ/mol (109%) too favourable for the four in which HF replaces a borate's OH, and 6 (47%) off on average for the rest.", "smiles": "OO + [SiH3]O[SiH]([SiH3])[SiH3] >> O + [SiH3]O[SiH]([SiH3])O[SiH3]", "free_energy_at_25_C_kJ_per_mol": {"ωB97M-V": -528.1, "PBE0-D3(BJ)": -501.1, "r²SCAN-D4": -515.2, "LC-ωPBE-D3(BJ)": -516.8, "CCSD(T)": -537.2, "ωB97M-V in C-PCM": -530.3}, "energy_without_thermal_terms_by_ωB97M-V_kJ_per_mol": -543.8}, "other_saddles_or_held_points": {"about": "These are the structures' own B3LYP-D4 energies, with no thermal terms, above the reactants' complex. None is on the paths above.", "list": [{"between": ["intermediate 1", "an intermediate with the bond whole"], "is_a_saddle": true, "energy_kJ_per_mol": 5.3, "changing_bonds_ang": ["Si–O 2.84", "Si–O 2.22"]}, {"between": ["the products' complex", "an intermediate with the bond whole"], "is_a_saddle": true, "energy_kJ_per_mol": 18.6, "changing_bonds_ang": ["Si–Si 2.42", "Si–O 2.56", "O–O 1.65"]}]}, "starts_in_the_search": 8406, "series": ["SiH–SiH₃, with SiH₃ or OSiH₃ on the centre, in which what changes is the number of OSiH₃ groups on the centre", "SiH(OSiH₃)(SiH₃)–SiH₃ with each etchant"], "structures_ang": {"the separate cluster": ["Si -1.988 0.115 1.607", "O -0.361 0.259 1.408", "Si 0.910 0.146 0.347", "Si 0.977 -1.999 -0.621", "Si 0.717 1.803 -1.314", "H -2.421 -1.257 1.243", "H -2.692 1.095 0.742", "H -2.300 0.384 3.029", "H 2.152 0.371 1.133", "H 2.162 -2.101 -1.514", "H 1.068 -3.056 0.421", "H -0.248 -2.240 -1.430", "H 0.690 3.165 -0.717", "H -0.537 1.604 -2.089", "H 1.871 1.711 -2.247"], "the reactants' complex": ["Si 2.408 1.404 0.123", "O 0.916 0.850 0.588", "Si 0.257 -0.306 1.602", "Si 1.411 -0.341 3.654", "Si 0.321 -2.417 0.569", "O -1.425 0.588 -1.732", "O -1.212 1.856 -1.031", "O 0.863 0.019 -2.886", "O -2.877 1.277 -3.811", "O -3.225 -0.715 -0.337", "H 2.193 2.529 -0.811", "H 3.173 0.317 -0.531", "H 3.145 1.865 1.326", "H -1.153 0.100 1.834", "H 0.786 -1.357 4.541", "H 1.362 0.984 4.326", "H 2.835 -0.710 3.435", "H -0.446 -3.386 1.397", "H -0.261 -2.375 -0.796", "H 1.727 -2.891 0.469", "H -0.475 1.632 -0.428", "H 1.287 -0.662 -2.346", "H -0.008 0.220 -2.417", "H -3.787 1.336 -3.486", "H -2.330 1.021 -3.001", "H -2.512 -0.210 -0.845", "H -2.974 -0.629 0.594"], "saddle 1": ["Si 2.540 1.489 2.399", "O 1.261 0.812 1.606", "Si 0.596 -0.734 1.540", "Si -1.693 -0.780 2.015", "Si 1.224 -1.987 -0.335", "O -0.594 1.901 -0.068", "O -0.546 0.485 -0.432", "O -2.851 0.053 -1.577", "O 0.756 0.780 -2.685", "O -1.509 -0.198 -4.023", "H 2.330 1.434 3.867", "H 2.633 2.900 1.958", "H 3.793 0.769 2.063", "H 1.298 -1.401 2.697", "H -1.978 -1.411 3.339", "H -2.423 -1.583 0.998", "H -2.268 0.589 2.057", "H 0.124 -2.135 -1.322", "H 2.391 -1.362 -1.015", "H 1.638 -3.360 0.076", "H 0.107 1.920 0.615", "H -1.977 0.207 -1.084", "H -3.218 -0.755 -1.192", "H 0.827 1.738 -2.797", "H 0.283 0.654 -1.796", "H -2.087 -0.175 -3.227", "H -0.656 0.148 -3.674"], "intermediate 1": ["Si 1.391 -1.935 -1.987", "O 0.151 -1.252 -1.171", "Si -0.272 0.407 -0.510", "Si 0.048 1.464 -2.592", "Si 1.544 0.401 1.006", "O -0.983 1.993 0.261", "O 0.021 3.029 0.436", "O -0.966 -2.911 0.700", "O -1.119 -1.378 3.065", "O -1.913 1.310 2.699", "H 1.524 -3.359 -1.583", "H 2.679 -1.245 -1.705", "H 1.165 -1.888 -3.457", "H -1.632 -0.090 -0.161", "H -0.992 1.031 -3.571", "H 1.362 1.110 -3.204", "H -0.014 2.954 -2.537", "H 1.969 -0.993 1.329", "H 2.751 1.059 0.423", "H 1.275 1.083 2.301", "H -0.081 3.565 -0.370", "H -1.857 -3.142 0.396", "H -0.593 -2.346 -0.021", "H -1.393 -0.455 2.868", "H -1.091 -1.845 2.202", "H -1.557 1.615 1.821", "H -1.417 1.818 3.358"], "saddle 2": ["Si -0.016 -3.262 0.249", "O 0.185 -1.639 0.044", "Si 0.226 -0.381 1.301", "Si -2.035 0.272 1.119", "Si 0.800 1.583 2.706", "O 1.559 0.420 0.553", "O 2.180 -0.181 -0.773", "O -1.149 -0.885 -2.382", "O -1.019 1.902 -2.480", "O 1.702 1.993 -2.315", "H -0.168 -3.873 -1.093", "H 1.157 -3.863 0.933", "H -1.229 -3.550 1.056", "H 0.422 -1.335 2.445", "H -2.576 0.620 2.465", "H -2.958 -0.739 0.527", "H -2.163 1.507 0.290", "H -0.057 1.557 3.940", "H 0.550 2.929 2.101", "H 2.202 1.633 3.227", "H 1.569 -0.944 -0.882", "H -1.129 0.099 -2.416", "H -0.663 -1.113 -1.565", "H -1.357 2.227 -1.632", "H -0.035 1.998 -2.417", "H 2.103 1.865 -3.188", "H 1.900 1.160 -1.813"], "the products' complex": ["Si -2.229 1.750 1.139", "O -1.428 0.470 1.787", "Si 0.036 -0.325 1.804", "Si 1.541 1.026 3.018", "Si -2.166 -0.933 -1.996", "O 0.581 -0.606 0.320", "O -0.866 0.030 -1.685", "O 1.534 0.122 -3.184", "O 2.876 0.213 -0.701", "O 0.759 -3.058 -0.739", "H -2.902 2.491 2.234", "H -3.255 1.272 0.182", "H -1.290 2.662 0.440", "H -0.248 -1.585 2.550", "H 1.739 2.337 2.336", "H 2.881 0.385 3.143", "H 1.056 1.314 4.398", "H -3.209 -0.106 -2.652", "H -2.709 -1.512 -0.741", "H -1.808 -2.048 -2.913", "H 0.924 -2.878 -1.676", "H 2.106 0.178 -2.386", "H -0.290 -0.210 -0.870", "H 3.011 1.135 -0.436", "H 2.022 -0.065 -0.253", "H 0.702 -2.156 -0.319", "H 0.632 0.096 -2.799"]}, "run_times": ["search by a learned potential (OrbMol-v2) plus a model of solvation (27 atoms): 766 s on 32 vCPUs (AMD EPYC).", "convergence of saddles, with the descents to their ends, by B3LYP-D4 in C-PCM water, in PySCF, 5 runs (27 atoms): 685 to 835 s each on 8 vCPUs (AMD EPYC, Intel Xeon).", "relaxation of the lowest candidates by B3LYP-D4 in C-PCM water, in PySCF, 4 runs (27 atoms): 360 to 567 s each on 8 vCPUs (AMD EPYC).", "vibrations by B3LYP-D4 in C-PCM water, in PySCF, 7 runs (15 to 27 atoms): 169 to 1,179 s each on 16 vCPUs (AMD EPYC, Intel Xeon).", "search by a learned potential (OrbMol-v2) plus a model of solvation, 3 runs (12 to 16 atoms): 148 to 329 s each on 16 vCPUs (AMD EPYC).", "relaxation of the lowest candidates by B3LYP-D4 in C-PCM water, in PySCF, 5 runs (3 to 16 atoms): 17 to 212 s each on 4 vCPUs (AMD EPYC).", "vibrations by B3LYP-D4 in C-PCM water, in PySCF, 3 runs (3 to 12 atoms): 7 to 170 s each on 4 vCPUs (AMD EPYC).", "search by a learned potential (OrbMol-v2) plus a model of solvation, 2 runs (3 to 4 atoms): 10 to 60 s each on 4 vCPUs (AMD EPYC).", "def2-TZVPD single points in PySCF, in four functionals in SMD water, and in ωB97M-V also in C-PCM and a vacuum, 10 runs (3 to 27 atoms): 18 to 1,280 s each on 4 vCPUs (AMD EPYC, Intel Xeon)."]}